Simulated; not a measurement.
{"formula": "C8H4CuN2O4", "space_group": "Pnma", "property": "refractive index and optical absorption", "method": {"name": "r²SCAN+rVV10 by independent particles, moved to HSE06's gap, without excitons, local fields, phonons or spin–orbit coupling", "program": "dft", "known_error": "We have no test on magnets, and in our tests on 54 other crystals with direct gaps over 1.2 eV, it missed the refractive index measured below the gap by 3% on average."}, "notes": ["The onsets share the error of HSE06's gap. In our tests on nine magnetic oxides of copper, HSE06's gap was always wider than the measured one, by 1.4 eV on average.", "The remaining notes are on the crystal's structure and ground state.", "Without a U, the gap in r²SCAN+rVV10 of a compound with moments on an open d shell can be several times too narrow.", "r²SCAN+rVV10 can choose the wrong magnetic order, or give one to a crystal that really has none."], "caution": "Some of these results are doubtful; see the notes after them.", "values": {"refractive_index_at_long_wavelengths": 2.06, "electronic_permittivity": 4.24, "refractive_index_at_589_nm": 2.58, "refractive_index_at_589_nm_by_polarisation": {"along a": 2.68, "along b": 1.89, "along c": 3.03}, "birefringence_at_long_wavelengths": 0.464, "birefringence_at_589_nm": 1.14, "abbe_number": null, "onset_of_direct_absorption_at_1_per_μm_eV": 2.26, "onset_above_band_gap_eV": 0.0, "onset_of_direct_absorption_at_10_per_μm_eV": 2.26, "direct_absorption_at_589_nm_per_μm": 0, "efficiency_of_an_ideal_solar_cell_0.5_μm_thick_by_direct_absorption_percent": 17.2}, "structure": {"cell": {"a": 7.318, "b": 6.687, "c": 15.242}, "sites": [["Cu", "4c", 0.081, 0.25, 0.1753], ["C", "4c", 0.0263, 0.25, 0.5007], ["C", "4c", 0.1485, 0.25, 0.4208], ["C", "4c", 0.3677, 0.25, 0.0598], ["C", "4c", 0.4851, 0.25, 0.1349], ["C", "8d", 0.0373, 0.6468, 0.1096], ["C", "8d", 0.1607, 0.6464, 0.2477], ["O", "4c", 0.049, 0.25, 0.5803], ["O", "4c", 0.1961, 0.25, 0.0543], ["O", "4c", 0.3162, 0.25, 0.4098], ["O", "4c", 0.4387, 0.25, 0.2151], ["N", "8d", 0.0987, 0.5441, 0.1786], ["H", "8d", -0.0178, 0.564, 0.0551], ["H", "8d", 0.2071, 0.5622, 0.3041]], "relaxed_in": "r²SCAN+rVV10", "starting_structure": "a measured one from the Crystallography Open Database"}, "ground_state": {"method": "r²SCAN+rVV10", "program": "dft", "energy_above_hull_meV_per_atom": 333, "magnetic_order": "antiferromagnetic"}, "notes_on_the_results": {"notes": ["Every transition is moved up by 1.26 eV, which makes the least direct gap 2.26 eV, as in HSE06. That is also its band gap.", "The transition across r²SCAN+rVV10's least direct gap is weak: its Kane energy 2|p|²/m is 0.15 eV, as a mean over polarisations (0.23 along a, 0.02 along b and 0.20 along c). Several states lie at each end, and the Kane energy is summed over those at one end. The first transition at that point whose mean Kane energy is 1 eV or more lies 2.56 eV higher. But absorption is strong just above that gap, so the transition across the least direct gap doesn't describe the edge.", "Up to 9 eV, the mean ε₂, smoothed by 0.1 eV, has peaks of 5.1 at 2.4 eV, 8.6 at 5.5 eV, 3.0 at 6.8 eV and 2.8 at 8.6 eV.", "The mean index doesn't rise from 656 nm to 486, where it is 2.33 and 1.92, so it has no Abbe number.", "Sunlight (AM1.5G) offers 9.6 mA/cm² above the band gap of 2.26 eV, of which a film 500 nm thick on a mirror, with no reflection at its front, absorbs 9.5. With only the radiative loss of a perfect absorber with that gap, a film's efficiency would be 17.2%. That is as uncertain as the absorption near the edge.", "The shift exceeds the gap that it corrects, so the strength of the absorption near the edge is uncertain. Where that absorption is strong, the index is uncertain too, even at long wavelengths. In a magnet one shift for all transitions is crude, and those within an ion's own shell, which colour many such crystals, are missing. Local fields would lower the index and the absorption most for light polarised perpendicular to its layers. In our tests on four layered semiconductors, that index less the one within the layers was 0.2 to 0.6 too high, so a large birefringence may be half the real one, and a small one many times too small or of the wrong sign."]}, "run_times": {"this_property": ["HSE06 single point with band energies (152 atoms, 4 k-points, bands at 2 k-points, spin-polarised): 2.2 min on 32 vCPUs (AMD EPYC).", "r²SCAN+rVV10 single point with independent-particle optics (152 atoms, 32 k-points, 718 bands, k·p interpolation between the k-points, spin-polarised): 8.2 min on 16 vCPUs (AMD EPYC).", "r²SCAN+rVV10 single point with independent-particle optics (152 atoms, 32 k-points, 1 k-point for the optics, 180 empty bands, spin-polarised): 6.3 min on 16 vCPUs (AMD EPYC).", "Together these used 5.1 vCPU-hours."]}}